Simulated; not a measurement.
{"formula": "Sn2Ta2O7", "space_group": "Fd-3m", "property": "an insulator's quasiparticle gap, with spin–orbit coupling", "method": {"name": "G₀W₀ with spin–orbit coupling, starting from the crystal as relaxed in r²SCAN", "program": "dft", "run_in": "G₀W₀ with spin–orbit coupling", "as_run": ["G₀W₀ from r²SCAN, by the DFT code, on the structure that r²SCAN relaxed in the DFT code, with the screening's full dependence on frequency and without phonons. Each band edge is then moved as spin–orbit coupling moves it in r²SCAN."], "by_quantity": ["band gap, least direct gap: G₀W₀ from r²SCAN, plus r²SCAN's shift by spin–orbit coupling"], "in_general": "One step of many-body perturbation theory corrects the band edges, usually r²SCAN's. With elements beyond Ni, each then moves as spin–orbit coupling moves it in r²SCAN. Excitons and phonons are left out. On 23 heavy-atom crystals it missed measured gaps by 0.2 eV on average and 0.9 at worst, mostly too wide. Beyond those, CsF's was 0.8 too narrow. Copper's filled d levels make gaps about 1 eV too narrow, probably partly because our basis is incomplete. The DFT code calculates the quasiparticle levels, and r²SCAN's with and without the coupling. Our own scripts extrapolate the first in plane waves and k-points, interpolate them onto the crystal's denser bands, and add the coupling's effect.", "caveats": ["No parameter was fitted to measurement, but r²SCAN is G₀W₀'s usual start here because it came nearest to measured gaps in tests, which may have included this crystal."]}, "notes": ["G₀W₀ from r²SCAN, by the DFT code, on the structure that r²SCAN relaxed in the DFT code, with the screening's full dependence on frequency and without phonons. Each band edge is then moved as spin–orbit coupling moves it in r²SCAN."], "values": {"band_gap_by_G₀W₀_plus_r²SCAN's_shift_by_spin–orbit_coupling_in_eV": 2.59, "least_direct_gap_by_G₀W₀_plus_r²SCAN's_shift_by_spin–orbit_coupling_in_eV": 2.61, "excess_of_the_least_direct_gap_over_the_band_gap_by_G₀W₀_plus_r²SCAN's_shift_by_spin–orbit_coupling_in_eV": 0.02}, "structure": {"origin_choice": 2, "cell": {"a": 10.629}, "sites": [["Sn", "16c", 0, 0, 0], ["Ta", "16d", 0.5, 0.5, 0.5], ["O", "8a", 0.125, 0.125, 0.125], ["O", "48f", 0.4377, 0.125, 0.125]], "relaxed_in": "r²SCAN", "starting_structure": "a calculated one from the Materials Project"}, "notes_on_the_results": {"notes": ["Band gap in G₀W₀, with spin–orbit coupling: 2.59 eV, indirect, from L to Γ. The least direct gap is 2.61 eV, at L. Other k-points, in another valley or along a flat band, lie so near an edge in energy that whether the gap is direct is too close to tell. Taken at face value, the valence band is 0.05 eV lower at X than at L, and the conduction band is 0.02 eV higher at L than at Γ. Without the coupling the band gap is 2.64 eV. The steps and the error that follow are of that gap.", "In r²SCAN, G₀W₀'s two edge states lie 1.65 eV apart. With bare exact exchange in place of r²SCAN's exchange and correlation they would lie 9.4 eV apart, so screening takes back 6.7 eV. The quasiparticles' weights Z are 0.76 at the top and 0.77 at the bottom.", "Convergence: 32 k-points, with the screening and the empty bands cut off at 100 eV, give an unconverged 2.52 eV. Extrapolating the mesh, from 16 and 32 points, changes that by 0.00 eV. Extrapolating the basis, by runs with harder PAW files and cutoffs of up to 260 eV on a coarser mesh, and by a remainder that is fitted to higher cutoffs in small cells, changes it by +0.11 eV. The numerical error is about ±0.06 eV, mostly from the basis."], "on_the_method": {"caveats": ["The numerical error is about ±0.06 eV, mostly from the basis."], "uncertainty_of_the_calculation": {"band gap": "0.06 eV"}}}, "run_times": {"this_calculation": ["G₀W₀@r²SCAN quasiparticle energies with their ground state, 5 runs (22 atoms): from 8 s (1 k-point, 778 bands, 100 eV screening cutoff) to 52 s (1 k-point, 1,585 bands, 165 eV screening cutoff) on 4 vCPUs, summing to 2.6 min.", "G₀W₀@r²SCAN quasiparticle energies with their ground state, 2 runs (22 atoms): 16 s (32 k-points, 778 bands, 100 eV screening cutoff) and 24 s (1 k-point, 2,998 bands, 260 eV screening cutoff) on 16 vCPUs (AMD EPYC).", "r²SCAN single point with band energies, 2 runs (22 atoms, 3×3×3 k-mesh, bands at 1 k-point): 5 to 10 s each on 4 vCPUs.", "r²SCAN+SOC single point with band energies (22 atoms, 3×3×3 k-mesh, with a search for the band edges over many further k-points): 9 s on 16 vCPUs (AMD EPYC).", "Together these used 24 vCPU-minutes."]}}